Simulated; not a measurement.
{"formula": "BaHfGe2O7", "space_group": "C2", "property": "spin–orbit splittings at the band edges", "method": {"name": "r²SCAN with spin–orbit coupling", "program": "dft", "known_error": "In our tests on 11 semiconductors with no atom heavier than tellurium, r²SCAN's split-off energies were typically 5% under the measured ones (in Carrier and Wei, arXiv:cond-mat/0403409), while its gaps are usually too narrow, and its spin splittings have had only one test against measurement (Sakano et al., arXiv:1205.3005)."}, "notes": ["The bands, and so the gap, were made self-consistent with spin–orbit coupling, with no atom moved.", "Coordinates of k are in the reciprocal axes of the conventional cell.", "The remaining notes are on the crystal's structure and ground state.", "The gap in r²SCAN is typically 20 to 30% too narrow, by our tests."], "values": {"r²SCAN_gap_without_the_coupling_eV": 4.36, "r²SCAN_gap_with_the_coupling_eV": 4.35, "valence_top_at": "zone-boundary point k = (0, 1, 0.5)", "conduction_bottom_at": "Γ", "valence_spin_splitting_meV": 0, "valence_spin_splitting_coefficient_α_eV_Å": "under 0.05", "conduction_spin_splitting_meV": 0, "conduction_spin_splitting_coefficient_α_eV_Å": "under 0.05"}, "structure": {"cell": {"a": 7.376, "b": 8.92, "c": 4.867, "beta": 99.07}, "sites": [["Ba", "2a", 0, 0, 0], ["Hf", "2a", 0, 0.5867, 0], ["Ge", "4c", 0.2142, 0.2646, 0.4328], ["O", "2b", 0, 0.1857, 0.5], ["O", "4c", 0.1346, 0.7647, 0.2578], ["O", "4c", 0.1658, 0.4292, 0.2378], ["O", "4c", 0.2045, 0.6263, 0.7727]], "relaxed_in": "r²SCAN", "starting_structure": "a calculated one from the Alexandria database"}, "ground_state": {"method": "r²SCAN", "program": "dft", "energy_above_hull_meV_per_atom": 49, "magnetic_order": "none"}, "notes_on_the_results": {"notes": ["Without the coupling, neither edge is a threefold level that lies clear of the other bands, so no split-off energy is given.", "Spins at the valence edge: the band's two branches lie within 1 meV of each other. Near the zone-boundary point k = (0, 1, 0.5) they have no splitting that is linear in k, or one with a coefficient under 0.05 eV Å. The fit gives about 0.014, which is too small to be resolved here.", "Spins at the conduction edge: the band's two branches lie within 1 meV of each other. Near Γ they have no splitting that is linear in k, or one with a coefficient under 0.05 eV Å. The fit gives about 0.016, which is too small to be resolved here."]}, "run_times": {"this_property": ["r²SCAN+SOC single point with band energies (11 atoms, 64 k-points, with a search for the band edges over many further k-points): 92 s on 16 vCPUs (Intel Xeon)."]}}